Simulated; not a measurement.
{"material": "amorphous Sc₀.₉Ta₀.₁O₁.₁₆N₀.₂₉ on 4H-SiC", "family": "amorphous insulators on GaN and silicon carbide", "design": {"channel": "4H-SiC", "host": "Sc", "guest": "Ta", "share": 0.1, "nitrogen": 0.2}, "what": "one cell of amorphous Sc₀.₉Ta₀.₁O₁.₁₆N₀.₂₉", "formula": "Sc38Ta4N12O49", "method": "Quenched from the melt with the learned potential PET-MAD, which also gave the vibrations, and relaxed with its cell in r²SCAN (our DFT code). The gap with vibrations is from one snapshot, so its difference from the gap at rest is noisy. A gap is at Γ. It passes over one filled level for every 20 anions, and up to as many empty ones that are spread over fewer than ten atoms. The optical permittivity is from r²SCAN in VASP.", "check_against_measurements": {"summary": "Barriers for holes were compared with 18 photoemission values from three groups, mostly of simple oxides on GaN. A change of insulator within one group's values was 0.63 eV off, against 1.03 eV for predicting no change, but among the metal oxides alone it was hardly better than predicting no change. Barriers for electrons failed the same check (1.6 eV off, no better than no change), and oxynitrides, the interface's own dipole and the other properties are unchecked.", "properties": {"barrier for holes": {"bar": "missed, with an error in a change of 0.63 eV, where 0.5 was allowed and predicting no change gives 1.03", "least_change_taken_as_resolved": "0.65 eV"}}, "failed": {"barrier for electrons": "an error in a change of 1.63 eV, against a bar of 0.50 and 1.60 for predicting no change"}}, "known_limit": "Against 12 measured cases on GaN and SiC, ten of this method's conduction edges were within about 0.8 eV, as often high as low. MgO's was about 3 eV too low, and that of an oxide of Al and Ti 1.5 eV too high. So a change in the barrier for electrons between insulators was no better than predicting none.", "caveats": ["By our own rule, a cell is partly crystallised if its cations' strongest Bragg peak is over half a perfect crystal's. Glassy ones have 0.15 to 0.4 of it, and some lie between.", "The hybrid's gaps of these glasses can miss those of real films by about 2 eV either way. Silica's is 9.9 eV against a measured 8.9 (Afanas'ev and Stesmans, 2000), and MgO's barriers on GaN are 2.3 eV for holes and 0.1 for electrons, against a measured 1.2 and 2.8 (Supardan and colleagues, 2019)."], "quench_ps": 14.1, "partly_crystallised": false, "gap_ev": {"r2scan": 3.396, "hse06": 4.346, "dielectric_dependent_pbe0": 4.833, "dielectric_dependent_pbe0_with_vibrations": 4.792}, "cations": {"Sc": {"anions_around": 5.553, "median_bond_angstrom": 2.104}, "Ta": {"anions_around": 5.5, "median_bond_angstrom": 1.972}}, "largest_force_left_ev_angstrom": 0.029, "structure_from_learned_potential": {"lattice_angstrom": [[11.105, 0.0, 0.0], [0.0, 11.105, 0.0], [0.0, 0.0, 11.105]], "sites_fractional": [["O", 0.8906, 0.8478, 0.161], ["O", 0.691, 0.7714, 0.6826], ["Ta", 0.1983, 0.2911, 0.3098], ["O", 0.3634, 0.6617, 0.3044], ["Sc", 0.8749, 0.6958, 0.2541], ["Sc", 0.8823, 0.1205, 0.4969], ["N", 0.153, 0.3133, 0.1462], ["Sc", 0.621, 0.959, 0.4274], ["O", 0.2775, 0.7213, 0.9652], ["N", 0.7631, 0.5096, 0.4812], ["Sc", 0.0884, 0.4969, 0.0808], ["O", 0.5453, 0.5327, 0.2475], ["Sc", 0.3924, 0.0068, 0.6191], ["O", 0.3703, 0.6465, 0.7487], ["O", 0.4753, 0.5652, 0.9866], ["Sc", 0.6902, 0.4416, 0.2993], ["Sc", 0.2597, 0.0454, 0.1786], ["Sc", 0.1034, 0.0982, 0.7448], ["N", 0.5337, 0.3363, 0.6844], ["Sc", 0.7738, 0.092, 0.9163], ["O", 0.7666, 0.5744, 0.1858], ["Sc", 0.6043, 0.451, 0.5589], ["Sc", 0.3572, 0.2938, 0.6939], ["Sc", 0.5314, 0.9377, 0.1281], ["O", 0.2537, 0.9291, 0.5194], ["O", 0.1439, 0.7766, 0.7132], ["O", 0.5196, 0.0906, 0.5218], ["O", 0.0055, 0.2881, 0.6662], ["N", 0.4743, 0.8309, 0.4598], ["N", 0.1873, 0.7155, 0.4512], ["Sc", 0.1579, 0.0812, 0.4671], ["N", 0.0694, 0.2392, 0.4175], ["O", 0.0892, 0.0498, 0.1309], ["Sc", 0.0215, 0.6638, 0.7802], ["N", 0.6896, 0.2606, 0.8574], ["O", 0.9478, 0.7061, 0.4237], ["O", 0.2701, 0.5106, 0.0772], ["O", 0.7127, 0.7746, 0.38], ["O", 0.8886, 0.9607, 0.8599], ["N", 0.2811, 0.132, 0.3367], ["Sc", 0.5054, 0.7014, 0.6452], ["Sc", 0.0506, 0.3822, 0.8183], ["Sc", 0.6265, 0.613, 0.0703], ["Sc", 0.336, 0.3378, 0.0754], ["O", 0.9211, 0.7653, 0.6438], ["O", 0.3347, 0.3377, 0.509], ["O", 0.7708, 0.9861, 0.531], ["Sc", 0.4674, 0.193, 0.3697], ["O", 0.2364, 0.9917, 0.8124], ["Sc", 0.5536, 0.6932, 0.3389], ["Sc", 0.3011, 0.5417, 0.8786], ["O", 0.2083, 0.4611, 0.3714], ["O", 0.2136, 0.4082, 0.724], ["O", 0.9666, 0.3851, 0.9915], ["O", 0.3493, 0.1503, 0.0629], ["O", 0.4522, 0.1294, 0.7541], ["O", 0.6944, 0.3167, 0.17], ["O", 0.7076, 0.5002, 0.9437], ["Sc", 0.4036, 0.4717, 0.3732], ["Sc", 0.8261, 0.917, 0.6892], ["O", 0.4524, 0.869, 0.7237], ["O", 0.9027, 0.7082, 0.9007], ["O", 0.2332, 0.1543, 0.6282], ["Sc", 0.7549, 0.6285, 0.8156], ["O", 0.6736, 0.7475, 0.9372], ["O", 0.1081, 0.2138, 0.8812], ["Sc", 0.9614, 0.9932, 0.2416], ["O", 0.6759, 0.0252, 0.7602], ["Sc", 0.7207, 0.1365, 0.1856], ["Sc", 0.8803, 0.4107, 0.594], ["O", 0.0279, 0.4915, 0.5212], ["Sc", 0.0699, 0.8316, 0.5474], ["O", 0.5003, 0.5846, 0.4962], ["O", 0.3792, 0.3329, 0.253], ["O", 0.3864, 0.3605, 0.8907], ["Ta", 0.6333, 0.1985, 0.7072], ["Sc", 0.3663, 0.6684, 0.1079], ["O", 0.4395, 0.9296, 0.9621], ["N", 0.8561, 0.1726, 0.0578], ["Sc", 0.83, 0.8454, 0.9913], ["O", 0.6109, 0.5553, 0.7228], ["Sc", 0.5616, 0.427, 0.8514], ["O", 0.3226, 0.8838, 0.2268], ["O", 0.1137, 0.5435, 0.8917], ["O", 0.5391, 0.7576, 0.1588], ["O", 0.8358, 0.0994, 0.3208], ["O", 0.9968, 0.0188, 0.6176], ["Sc", 0.0344, 0.2069, 0.0454], ["Sc", 0.3629, 0.0781, 0.9014], ["Sc", 0.2914, 0.8085, 0.812], ["Sc", 0.7907, 0.347, 0.0157], ["O", 0.7637, 0.2424, 0.5926], ["Sc", 0.7939, 0.6922, 0.523], ["Ta", 0.3189, 0.8162, 0.3873], ["O", 0.5636, 0.3523, 0.4071], ["N", 0.6779, 0.9816, 0.0257], ["O", 0.9022, 0.5136, 0.7426], ["Ta", 0.0867, 0.5934, 0.3886], ["Sc", 0.1482, 0.3571, 0.5582], ["O", 0.0438, 0.9572, 0.3927], ["Sc", 0.5863, 0.8921, 0.8581], ["N", 0.5673, 0.0568, 0.2732], ["N", 0.0343, 0.5993, 0.224]]}, "structure_after_r2scan": {"lattice_angstrom": [[11.418, -0.168, -0.249], [-0.168, 11.058, -0.141], [-0.249, -0.141, 10.886]], "sites_fractional": [["O", 0.8942, 0.8542, 0.1674], ["O", 0.6968, 0.7687, 0.6864], ["Ta", 0.2072, 0.2812, 0.316], ["O", 0.3671, 0.6648, 0.305], ["Sc", 0.8919, 0.6942, 0.2466], ["Sc", 0.9113, 0.136, 0.5131], ["N", 0.1575, 0.3061, 0.1454], ["Sc", 0.6483, 0.9777, 0.4247], ["O", 0.2804, 0.7139, 0.9592], ["N", 0.7547, 0.5199, 0.478], ["Sc", 0.0973, 0.4892, 0.0813], ["O", 0.5384, 0.5412, 0.2424], ["Sc", 0.4344, 0.9784, 0.5997], ["O", 0.3632, 0.633, 0.7418], ["O", 0.4766, 0.5658, 0.9807], ["Sc", 0.6808, 0.4524, 0.3003], ["Sc", 0.2508, 0.0366, 0.1674], ["Sc", 0.105, 0.0722, 0.7599], ["N", 0.5161, 0.3359, 0.6835], ["Sc", 0.7631, 0.1001, 0.9142], ["O", 0.7595, 0.5861, 0.1963], ["Sc", 0.6069, 0.4433, 0.5641], ["Sc", 0.3424, 0.2862, 0.6931], ["Sc", 0.5355, 0.9436, 0.1271], ["O", 0.2743, 0.9305, 0.5276], ["O", 0.1419, 0.7741, 0.7146], ["O", 0.5442, 0.1016, 0.5217], ["O", 0.9756, 0.2823, 0.6408], ["N", 0.4771, 0.8484, 0.4529], ["N", 0.1916, 0.7157, 0.4493], ["Sc", 0.1739, 0.0724, 0.4757], ["N", 0.0756, 0.2201, 0.4086], ["O", 0.0821, 0.0475, 0.1233], ["Sc", 0.0184, 0.6693, 0.7877], ["N", 0.6747, 0.2632, 0.8638], ["O", 0.9535, 0.7, 0.4233], ["O", 0.2753, 0.505, 0.0715], ["O", 0.7098, 0.7958, 0.3953], ["O", 0.8846, 0.9759, 0.8589], ["N", 0.288, 0.1238, 0.3335], ["Sc", 0.5042, 0.6846, 0.6544], ["Sc", 0.0346, 0.3796, 0.8144], ["Sc", 0.6251, 0.6218, 0.0728], ["Sc", 0.3282, 0.328, 0.0737], ["O", 0.9218, 0.7741, 0.6446], ["O", 0.309, 0.3244, 0.5019], ["O", 0.7811, 0.0212, 0.5531], ["Sc", 0.4734, 0.1916, 0.3619], ["O", 0.2361, 0.9838, 0.8385], ["Sc", 0.5542, 0.7067, 0.3452], ["Sc", 0.2914, 0.5313, 0.8709], ["O", 0.2113, 0.4643, 0.3601], ["O", 0.1979, 0.4016, 0.7288], ["O", 0.9638, 0.3859, 0.9909], ["O", 0.3502, 0.1407, 0.062], ["O", 0.4424, 0.1213, 0.7361], ["O", 0.7064, 0.3205, 0.18], ["O", 0.7055, 0.5033, 0.9515], ["Sc", 0.4052, 0.4791, 0.3643], ["Sc", 0.8185, 0.9172, 0.6928], ["O", 0.4577, 0.8524, 0.7264], ["O", 0.9039, 0.7202, 0.9042], ["O", 0.2058, 0.1626, 0.6454], ["Sc", 0.7562, 0.6268, 0.8228], ["O", 0.6823, 0.7487, 0.9436], ["O", 0.0784, 0.2106, 0.8717], ["Sc", 0.9729, 0.9994, 0.2517], ["O", 0.6624, 0.0236, 0.7595], ["Sc", 0.7333, 0.1401, 0.1927], ["Sc", 0.8699, 0.4236, 0.5853], ["O", 0.0254, 0.4834, 0.5114], ["Sc", 0.068, 0.8254, 0.5445], ["O", 0.5045, 0.5853, 0.4959], ["O", 0.3792, 0.3291, 0.2513], ["O", 0.3787, 0.3511, 0.8881], ["Ta", 0.6173, 0.2041, 0.7002], ["Sc", 0.3721, 0.6645, 0.1045], ["O", 0.4482, 0.9253, 0.9576], ["N", 0.8532, 0.1784, 0.0614], ["Sc", 0.8341, 0.8584, 0.9952], ["O", 0.6081, 0.553, 0.7305], ["Sc", 0.5538, 0.4259, 0.8576], ["O", 0.3151, 0.8775, 0.2171], ["O", 0.1081, 0.5408, 0.8915], ["O", 0.5385, 0.7648, 0.1614], ["O", 0.8427, 0.091, 0.334], ["O", 0.0154, 0.0115, 0.6035], ["Sc", 0.0268, 0.205, 0.0435], ["Sc", 0.3768, 0.0735, 0.8969], ["Sc", 0.2964, 0.8025, 0.8088], ["Sc", 0.7897, 0.3527, 0.0212], ["O", 0.7326, 0.2879, 0.6012], ["Sc", 0.797, 0.6982, 0.5205], ["Ta", 0.3179, 0.818, 0.3818], ["O", 0.5535, 0.3597, 0.4038], ["N", 0.6808, 0.9838, 0.0274], ["O", 0.8992, 0.5193, 0.7423], ["Ta", 0.0937, 0.5859, 0.3866], ["Sc", 0.1317, 0.3436, 0.56], ["O", 0.0747, 0.9393, 0.382], ["Sc", 0.592, 0.8881, 0.8621], ["N", 0.5784, 0.0671, 0.2717], ["N", 0.0372, 0.5957, 0.2183]]}, "run_times": ["r²SCAN and HSE06 on the channel's crystal in our DFT code (8 atoms): 8 s on 16 vCPUs (Intel Xeon).", "melt, quench and vibrations of the glass with PET-MAD, 6 runs (103 atoms): 1,211 to 1,983 s each on 4 vCPUs (AMD EPYC, Intel Xeon).", "r²SCAN relaxation of the glass in our DFT code, 6 runs (103 atoms): 178 to 1,308 s each on 16 vCPUs (Intel Xeon).", "levels of the glass in our DFT code, once with HSE06 and twice with dielectric-dependent PBE0, 6 runs (103 atoms): 316 to 611 s each on 16 vCPUs (Intel Xeon).", "melt and quench of the insulator on the channel with PET-MAD, 10 runs (277 atoms): 546 to 2,659 s each on 16 vCPUs (AMD EPYC, Intel Xeon).", "r²SCAN relaxation of the stack in our DFT code, 10 runs (373 atoms): 197 to 676 s each on 16 vCPUs (AMD EPYC, Intel Xeon)."]}